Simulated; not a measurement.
{"formula": "K4PuF10", "space_group": "C2/m", "property": "magnetic ordering temperature, exchange couplings and magnons", "method": {"name": "r²SCAN+U (U = 1 eV on Pu) fit to collinear orders' energies, with a classical Monte Carlo", "program": "The DFT code and UppASD 6.0.2", "known_error": "Our tests had too few crystals with such spins to give its error."}, "notes": ["These values belong to the calculated collinear order, which may well not be the real one, and another order would have others.", "The couplings are from the energies of collinear orders, with the relaxed crystal held. 15 runs were made, in cells of up to 60 atoms. The k-meshes have 12 to 24 points.", "The Curie–Weiss temperature is much rougher than an ordering temperature, and can have the wrong sign where couplings compete.", "With the same couplings, quantum spins S would have mean-field and Curie–Weiss temperatures (S + 1)/S times as large as these classical ones.", "With a U the couplings and magnons may still be too strong. Classical spins order too low, which can hide that in the temperature.", "The remaining notes are on the crystal's structure and ground state.", "With spin–orbit coupling a gap in r²SCAN+U is usually too narrow, so it needn't be nearer the real one than the gap without.", "r²SCAN+U can choose the wrong magnetic order, or give one to a crystal that really has none."], "caution": "Some of these results are doubtful; see the notes after them.", "values": {"neel_temperature_K": null}, "structure": {"cell": {"a": 13.288, "b": 5.767, "c": 9.312, "beta": 133.07}, "sites": [["K", "4i", 0.2185, 0, 0.8303], ["K", "4i", 0.3919, 0, 0.5912], ["Pu", "2a", 0, 0, 0], ["F", "4h", 0, 0.1738, 0.5], ["F", "8j", 0.0801, 0.2185, 0.9075], ["F", "8j", 0.1668, 0.2152, 0.2485]], "relaxed_in": "r²SCAN+U (U = 1 eV on Pu)", "starting_structure": "a calculated one from the Alexandria database"}, "ground_state": {"method": "r²SCAN+U", "program": "dft", "energy_above_hull_meV_per_atom": 19, "magnetic_order": "antiferromagnetic", "kind_of_order_is_decided_in_this_method": false}, "notes_on_the_results": {"notes": ["Because of the f moments of Pu, none of the figures below is given as a value.", "They are fitted to E = −Σ J e·e over pairs of unit vectors, so a positive J favours parallel spins. There are 6 couplings, out to 9.3 Å, which take in those of longer bonds. Of the couplings, 2 are too small to tell from none, and taken as none. The fit misses the energies by 0.11 meV per spin, where those energies span 670 meV per spin. The spins are Pu 2.0 μB, as their shares of the net moment when all are parallel. Spin–orbit coupling is left out, and the functional describes the f moments of Pu badly, so what follows may be far from the truth.", "The chief couplings in meV, each with the first atom's number of such neighbours and how their spins lie: Pu–Pu −0.15 (2 at 5.77 Å, opposed), −168.2 (2 at 7.24 Å, parallel), +168.2 (2 at 7.39 Å, parallel), +168.3 (2 at 9.31 Å, parallel).", "All of one atom's couplings add up to: Pu +337 meV. In such a sum each counts as positive where it favours this order. In the model, parallel spins lie 0.29 meV per spin above this order, with the structure held.", "Cooled in UppASD, the model ends in a spiral or canted state, 84 meV per spin below this order. That gain is 33.3% of the cooled state's energy. In that state the Pu–Pu pairs at 7.24 Å that are parallel in this order have a mean cosine of −0.50, and the Pu–Pu pairs at 9.31 Å that are parallel in this order have a mean cosine of +0.50.", "In a classical Monte Carlo (UppASD) the cooled state orders at 623 K, against 1950 K in mean field. That state isn't the collinear order that was calculated. In one direction its order has next to no stiffness, since its layers or chains are hardly coupled or since couplings cancel, and a lone layer or chain of such spins never quite orders. So the Monte Carlo's figure is only an estimate: the temperature at which the order spreads across the finite sample that was simulated, or across one of its layers. Whether and where the real crystal orders would depend on its anisotropy and on quantum fluctuations, which are left out. The Curie–Weiss temperature is +1300 K for these classical spins.", "The remaining notes are on the crystal's structure and ground state.", "The crystal's relaxation began in space group I4/m with 15 atoms in the primitive cell, and didn't keep that symmetry.", "The ground state's moments on plutonium are the spins alone, without the orbital moments that spin–orbit coupling brings. The real moments on plutonium, and their order, may be quite different, or they may vanish.", "Against the structure on which the magnetic orders were first compared, the lowest one's relaxation strains the crystal by up to 2.9% and shifts atoms by up to 0.43 Å."]}, "run_times": {"this_property": ["r²SCAN+U single point, 15 runs (spin-polarised): from 45 s (30 atoms, 24 k-points) to 5.8 min (60 atoms, 12 k-points) on 16 vCPUs (Intel Xeon), summing to 33 min.", "UppASD, classical Heisenberg Monte Carlo temperature scan with the model's ground state (2 spins and 8 couplings per cell, supercells of some thousands of spins): 33 s on 16 vCPUs (AMD EPYC).", "Together these used 8.9 vCPU-hours."]}}